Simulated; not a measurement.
{"formula": "Rb2KCuO2", "space_group": "Pnnm", "property": "Bader charges", "method": {"name": "r²SCAN, with Bader's analysis of the density", "program": "our DFT code", "known_error": "In our tests on over 100 crystals, our DFT code's and VASP's mean charges of an element differed by 0.01 e in the median, and by about 0.3 e at most, in perchlorates, where our DFT code's match a calculation with all the electrons."}, "notes": ["A Bader charge is not an oxidation state: in a salt it's usually smaller, and in an alloy it also counts how the atoms share the space.", "Our own script averages the atoms' charges, and gives any maximum of the density on a bond between two like atoms of a non-metal or metalloid to those atoms.", "The remaining notes are on the crystal's structure and ground state.", "r²SCAN binds monovalent Cu in oxides too weakly against divalent Cu and the metal, by about 0.1 eV for each Cu atom in our test against measurement. So it makes Cu₂O unstable against CuO and Cu, though the real one is stable.", "r²SCAN puts Cu's and Ag's filled d levels too high, so such a compound's gap is typically 0.8 to 1.5 eV too narrow, and can close."], "structure": {"cell": {"a": 5.95, "b": 10.603, "c": 4.323}, "sites": [["Rb", "4g", 0.389, 0.246, 0], ["K", "2a", 0, 0, 0], ["Cu", "2c", 0, 0.5, 0], ["O", "4g", 0.2404, 0.6021, 0]], "relaxed_in": "r²SCAN", "starting_structure": "a calculated one from the Alexandria database"}, "values": {"mean_charges_e": {"Rb": 0.77, "K": 0.82, "Cu": 0.33, "O": -1.34}, "mean_basin_volumes_Å3": {"Rb": 27.0, "K": 21.4, "Cu": 24.5, "O": 18.3}}, "ground_state": {"method": "r²SCAN", "program": "our DFT code", "energy_above_hull_meV_per_atom": 45, "magnetic_order": "none"}, "run_times": {"this_property": ["Our DFT code, r²SCAN single point with Bader charges (12 atoms, 140 k-points): 27 s on 4 vCPUs (Intel Xeon)."]}}